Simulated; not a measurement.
{"formula": "Na3NiRh3O8", "space_group": "R-3m", "property": "magnetic ordering temperature, exchange couplings and magnons", "method": {"name": "r²SCAN linear response, with a classical Monte Carlo", "program": "The DFT code and UppASD 6.0.2"}, "notes": ["The spins are turned slightly, with all the electrons free to relax, and the energy is mapped on E = −Σ J e·e over pairs of unit vectors, so a positive J favours parallel spins.", "The response leaves out the U with which the crystal was relaxed.", "The Curie–Weiss temperature is much rougher than an ordering temperature, and can have the wrong sign where couplings compete.", "A coupling's neighbours are the number of such pairs that an atom of its first site has, on average.", "The remaining notes are on the crystal's structure and ground state.", "r²SCAN+U can choose the wrong magnetic order, or give one to a crystal that really has none."], "caution": "Some of these results are doubtful; see the notes after them.", "values": {"curie_temperature_K": 198, "mean_field_temperature_K": 302, "curie_weiss_temperature_K": -59, "model_keeps_the_order": true, "magnon_bandwidth_meV": 344, "mean_spins_with_what_they_induce_μB": {"Ni": 1.32, "Rh": 0.44}, "chief_couplings": [{"pair": "Ni–Rh", "distance_Å": 3.04, "neighbours": 6, "spins": "opposed", "J_meV": -13.9}, {"pair": "Ni–Rh", "distance_Å": 7.0, "neighbours": 12, "spins": "opposed", "J_meV": -0.18}, {"pair": "Rh–Rh", "distance_Å": 3.04, "neighbours": 4, "spins": "parallel", "J_meV": 7.5}, {"pair": "Rh–Rh", "distance_Å": 5.27, "neighbours": 4, "spins": "parallel", "J_meV": 0.26}, {"pair": "Ni–Ni", "distance_Å": 6.09, "neighbours": 6, "spins": "parallel", "J_meV": 3.7}]}, "structure": {"cell": {"a": 6.086, "c": 15.707}, "sites": [["Na", "9d", 0.5, 0, 0.5], ["Ni", "3a", 0, 0, 0], ["Rh", "9e", 0.5, 0, 0], ["O", "6c", 0, 0, 0.2654], ["O", "18h", 0.1646, 0.8354, 0.6027]], "relaxed_in": "r²SCAN+U (U = 2.4 eV on Ni)", "starting_structure": "a calculated one from the Alexandria database"}, "ground_state": {"method": "r²SCAN+U", "program": "dft", "energy_above_hull_meV_per_atom": 25, "magnetic_order": "ferrimagnetic"}, "notes_on_the_results": {"notes": ["An oxide or a halide without a gap is often a false metal, whose couplings can be far from the real crystal's.", "In this calculation it is a metal.", "All of one atom's couplings add up to: Ni +111, Rh +60.2 meV. In such a sum each counts as positive where it favours this order. The model fades them out between 12 and 24 Å, and each sum is of the faded ones, though the chief couplings are given whole. In the model, parallel spins lie 43 meV per spin above this order, with the structure held.", "In the model this order is stable against every small turn, so no spiral, canting or other order lies lower.", "Pairs with the small moments of Rh carry 91% of the couplings. Such moments change their size as they turn, which the model leaves out, so the temperatures are rough.", "The magnons are from linear spin-wave theory without anisotropy, and long waves travel at 61 km/s in the fastest direction and 24 in the slowest. The higher magnons would be broadened by the electrons' spin flips.", "The response is on a k-mesh of 512 points, with a smearing of 0.1 eV.", "A metal's distant couplings converge slowly. In our test on 142 metals of up to 16 atoms, by the force theorem, a k-mesh 1.5 times as fine, with the couplings faded out by 36 Å, changed the mean-field temperature by a median 1%. It changed those stiffnesses and magnon speeds that we would give as values by a median 3%, and one in ten by over 14%, and it reversed the order's stability against small turns in 9 of the metals.", "The remaining notes are on the crystal's structure and ground state.", "The ground state's Fermi level lies about 0.4 eV below a gap of about 1.3 eV, with 2 holes between them for every 15 atoms.", "The crystal comes out as a metal with its U, which suits insulators: a U favours moments, and an order of charges or orbitals that would open a gap can be missed.", "The ground state leaves out spin–orbit coupling, which is strong on Rh, and can change or remove the moments, and with them the order and any gap."]}, "run_times": {"this_property": ["r²SCAN single point (15 atoms, 108 k-points, spin-polarised, light settings): 19 s on 4 vCPUs (Intel Xeon).", "r²SCAN single point with exchange couplings (15 atoms, 8×8×8 k-mesh, spin-polarised): 9.6 min on 8 vCPUs (Intel Xeon).", "UppASD, classical Heisenberg Monte Carlo temperature scan with the model's ground state and spin waves (4 spins and 2,764 couplings per cell, supercells of some thousands of spins): 3.1 min on 2 vCPUs (AMD EPYC).", "Together these used 84 vCPU-minutes."]}}